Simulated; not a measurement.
{"reaction": "TeH(NHtBu) → TeH + NHtBu", "what": "Loss of NHtBu from (tert-butylamido)hydridotellurium as a radical, in the gas", "ligands": {"NHtBu": "tert-butylamido"}, "about": "Each species is calculated as one uncharged molecule in vacuum, in its lowest form found, whatever its form in a real solid, liquid or vapour. Molecules are chosen to fill series, and some have never been made.", "series": ["Loss of NHtBu from MH(NHtBu) as a radical, in the gas", "Loss of X from TeHX as a radical, in the gas", "Loss of NHtBu from Te(NHtBu)Z as a radical, in the gas"], "method": {"program": "The DFT code, in Gaussian basis sets, with all electrons and scalar relativity (X2C).", "structures": "Shapes, conformers and spins were searched with the learned potential OrbMol-v2. The lowest few of each spin were then relaxed in PBE0-D3(BJ), which also gave the harmonic vibrations. That used x2c-TZVPPall on C and H, and the energies' basis on other atoms.", "energies": "Single points on those structures, each with a search for lower electronic states, in x2c-TZVPPall (quadruple zeta from K on) with added diffuse functions, and with no counterpoise correction. Open shells are unrestricted, and so is a singlet where that lowers it. Each species has the spin that is lowest in ωB97M-V, which is the main method. ωB97M(2) is a double hybrid.", "CCSD(T)": "On restricted Hartree–Fock orbitals, in x2c-TZVPPall, plus MP2's change on going to x2c-QZVPPall with added diffuse functions. Hf to Hg instead have cc-pwCVTZ-PP and cc-pwCVQZ-PP, with core potentials. The valence is correlated, with any shells just under it, and the rest is frozen. It isn't extrapolated to a complete basis.", "thermal_terms": "An ideal gas at 1 bar, of rigid rotors with PBE0-D3(BJ)'s unscaled harmonic vibrations. The entropy of modes under about 100 cm⁻¹ is damped by Grimme's formula. Only one conformer counts, so entropies and free energies of floppy molecules are rough. All the methods share these terms, and the spin–orbit shift.", "charges_and_bond_orders": "Intrinsic charges and spin populations come from the DFT code's own form of intrinsic atomic orbitals, and bond orders are Wiberg–Mayer indices in similar orbitals.", "spin_orbit_coupling": "Its shift is that of self-consistent two-component PBE0, in a triple-zeta basis with spin–orbit core potentials on heavy atoms. A light degenerate radical has its first-order lowering instead, and a free F, Cl or Br atom has its hydride's shift plus that lowering (an atom's from the DFT code's built-in PBE atom)."}, "check_against_measurements": "This reaction counts as unchecked, as the check had too few cases like it. On 36 measured main-group bond enthalpies (nearly all to H, halogens or alkyls, and none of them to Ga or In), ωB97M-V is off by a mean of 10 kJ/mol (3.1%), and passes the marks that were set beforehand.", "check_of_the_search": "Of 139 random reactions that were searched again, with 2.5 times the effort and other random starts, 0 of 263 species and 2 of 32 saddles came out over 4 kJ/mol lower. The largest fall in a barrier was 41 kJ/mol (13%). The reaction enthalpies moved by a mean of 0.1 kJ/mol (0.04%). That leaves out 1 whose repeat hadn't ended.", "doubts": ["TeH has a degenerate ground state, whose spin–orbit lowering (about 22 kJ/mol to first order) is treated only roughly, and may be missed in part or wholly. Every method shares that error."], "products_less_reactants": {"enthalpy_at_298_K_kJ_per_mol": {"ωB97M-V": 189.2, "PBE0-D3(BJ)": 188.7, "r²SCAN-D4": 174.7, "ωB97M(2)": 200.9, "CCSD(T)": 196.1}, "agreement": "The 5 values agree on its sign. They span 26 kJ/mol, or 14% of ωB97M-V's.", "its_parts_kJ_per_mol": {"ωB97M-V electronic energy": 224.8, "spin–orbit shift": -24.4, "PBE0-D3(BJ) zero-point energy": -15.4, "heating to 298 K": 4.2}, "PBE0-D3(BJ)_entropy_at_298_K_J_per_mol_K": 159, "ωB97M-V_Gibbs_energy_at_1_bar_kJ_per_mol": {"298 K": 142, "500 K": 109, "700 K": 77}, "D3(BJ)_dispersion's_part_of_PBE0's_value_kJ_per_mol": 13.2}, "the_broken_bond_in_PBE0-D3(BJ)": {"ligand": "NHtBu", "distances_Å": {"Te–N": 2.014}, "bond_order": 0.94, "relaxed_force_constant_N_per_m": 249, "ligand's_intrinsic_charge_e": -0.26, "ligand's_Bader_charge_e": -0.41, "electronic_energy_to_part_the_unrelaxed_fragments_kJ_per_mol": 231, "their_relaxation_afterwards_kJ_per_mol": {"the rest": 0, "the ligand": -8}}, "ceilings_on_the_rate": {"method": "A rough ceiling, as no path was searched: the equilibrium constant, times the rate at which the two products would rejoin if every collision of hard spheres 5 Å across did so, and at most kT/h. A barrier to rejoining, a change of spin or the need to line up makes the real rate lower, perhaps by powers of ten. It's the forward rate alone, in the high-pressure limit, so a small molecule at a reactor's pressure can be far slower, and a surface far faster. The rates aren't checked against measurements, and an error of 10 kJ/mol changes one 8-fold at 300 °C. The methods share their entropies, whose error can be tenfold too, and isn't in the spread.", "200 °C": {"log10_of_the_rate_per_s": {"ωB97M-V": -2.8, "PBE0-D3(BJ)": -2.7, "r²SCAN-D4": -1.2, "ωB97M(2)": -4.1, "CCSD(T)": -3.5}, "spread_across_methods_in_powers_of_ten": 2.9, "in_ωB97M-V": {"set_by": "the products' parting", "ΔH_kJ_per_mol": 189, "log10_of_the_prefactor_of_exp(−ΔH/RT)_per_s": 18.1}}, "300 °C": {"log10_of_the_rate_per_s": {"ωB97M-V": 0.8, "PBE0-D3(BJ)": 0.9, "r²SCAN-D4": 2.2, "ωB97M(2)": -0.2, "CCSD(T)": 0.2}, "spread_across_methods_in_powers_of_ten": 2.4, "in_ωB97M-V": {"set_by": "the products' parting", "ΔH_kJ_per_mol": 188, "log10_of_the_prefactor_of_exp(−ΔH/RT)_per_s": 18.0}}, "400 °C": {"log10_of_the_rate_per_s": {"ωB97M-V": 3.4, "PBE0-D3(BJ)": 3.4, "r²SCAN-D4": 4.5, "ωB97M(2)": 2.5, "CCSD(T)": 2.8}, "spread_across_methods_in_powers_of_ten": 2.0, "in_ωB97M-V": {"set_by": "the products' parting", "ΔH_kJ_per_mol": 188, "log10_of_the_prefactor_of_exp(−ΔH/RT)_per_s": 18.0}}}, "species": [{"species": "TeH(NHtBu)", "name": "(tert-butylamido)hydridotellurium", "formula": "C4H11NTe", "spin": "singlet", "starts_relaxed": {"by the learned potential": 32, "by DFT, until clearly higher": 2}, "in_PBE0-D3(BJ)": {"bonds_to_the_centre": [{"ligand": "H", "count": 1, "distances_Å": {"Te–H": 1.675}, "bond_order": 0.94, "relaxed_force_constant_N_per_m": 248, "ligand's_intrinsic_charge_e": -0.06}, {"ligand": "NHtBu", "count": 1, "distances_Å": {"Te–N": 2.014}, "bond_order": 0.94, "relaxed_force_constant_N_per_m": 249, "ligand's_intrinsic_charge_e": -0.26}], "angles_degrees": {"H–Te–N": [100]}, "centre's_charge_e": {"intrinsic": 0.32, "Bader": 0.66}, "dipole_moment_D": 1.36, "highest_filled_level_eV": -6.2, "orbital_gap_eV": 5.33, "zero_point_energy_kJ_per_mol": 380.1, "entropy_at_298_K_J_per_mol_K": 386, "strongest_harmonic_infrared_bands_[cm⁻¹,km/mol]": [[538, 46], [1246, 59], [2060, 87], [3041, 46], [3119, 52]], "atoms_Å": "Te 0.000 0.000 0.000; H 0.107 -1.513 0.712; C -0.305 -2.723 -2.199; C -0.651 -1.320 -2.688; C -1.798 -1.393 -3.691; C 0.563 -0.680 -3.343; N -1.130 -0.443 -1.607; H -1.168 -3.189 -1.716; H 0.005 -3.361 -3.029; H 0.515 -2.691 -1.478; H -1.517 -2.005 -4.549; H -2.685 -1.842 -3.236; H -2.059 -0.394 -4.043; H 0.313 0.314 -3.717; H 0.908 -1.292 -4.178; H 1.385 -0.583 -2.632; H -2.049 -0.728 -1.297"}}, {"species": "TeH", "name": "tellurium monohydride", "formula": "HTe", "spin": "doublet", "⟨S²⟩_in_ωB97M-V": 0.753, "starts_relaxed": {"by the learned potential": 8, "by DFT, until clearly higher": 1}, "in_PBE0-D3(BJ)": {"bonds_to_the_centre": [{"ligand": "H", "count": 1, "distances_Å": {"Te–H": 1.659}, "bond_order": 1.0, "relaxed_force_constant_N_per_m": 273, "ligand's_intrinsic_charge_e": 0.0}], "centre's_charge_e": {"intrinsic": 0.0, "Bader": 0.21}, "centre's_intrinsic_spin_population": 1.03, "dipole_moment_D": 0.15, "highest_filled_level_eV": -6.45, "orbital_gap_eV": 2.22, "zero_point_energy_kJ_per_mol": 12.9, "entropy_at_298_K_J_per_mol_K": 213, "strongest_harmonic_infrared_bands_[cm⁻¹,km/mol]": [[2153, 36]], "atoms_Å": "Te 0.000 0.000 0.000; H -0.089 0.366 1.616"}}, {"species": "NHtBu", "name": "tert-butylaminyl radical", "formula": "C4H10N", "smiles": "CC(C)(C)[NH]", "spin": "doublet", "⟨S²⟩_in_ωB97M-V": 0.754}], "run_times": ["search over shapes, conformers and spins, with the learned potential OrbMol-v2, 3 runs (2 to 17 atoms): 10 to 128 s each on 4 vCPUs (AMD EPYC).", "PBE0-D3(BJ) relaxations and vibrations, in the DFT code (17 atoms): 157 s on 8 vCPUs (AMD EPYC).", "single points in four functionals, with PBE0's charges and bond orders, in the DFT code (17 atoms): 128 s on 8 vCPUs (AMD EPYC).", "PBE0-D3(BJ) relaxations and vibrations, in the DFT code, 2 runs (2 to 15 atoms): 12 to 48 s each on 4 vCPUs (AMD EPYC).", "single points in four functionals, with PBE0's charges and bond orders, in the DFT code, 2 runs (2 to 15 atoms): 10 to 65 s each on 4 vCPUs (AMD EPYC).", "PBE0 single points without and with spin–orbit coupling, in the DFT code, 3 runs (2 to 17 atoms): 4 to 109 s each on 4 vCPUs (AMD EPYC).", "CCSD(T) in a triple-zeta basis, and MP2 in a quadruple-zeta one, in the DFT code, 2 runs (15 to 17 atoms): 133 to 215 s each on 16 vCPUs (AMD EPYC).", "CCSD(T) in a triple-zeta basis, and MP2 in a quadruple-zeta one, in the DFT code (2 atoms): 5 s on 4 vCPUs (AMD EPYC).", "PBE0-D3(BJ) single points of the two unrelaxed fragments, in the DFT code (15 atoms): 9 s on 4 vCPUs (AMD EPYC)."]}